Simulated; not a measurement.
{"material": "amorphous Ge₃₆As₂₁Te₂₇S₁₆", "family": "selector and phase-change alloys", "design": {"base": "Ge", "second": "Te", "second_percent": 27, "third": "S", "third_percent": 16, "fourth": "As", "fourth_percent": 21}, "nominal_atomic_percent": {"As": 21.0, "Ge": 36.0, "S": 16.0, "Te": 27.0}, "method": "One cell of this glass, which learned potentials quenched from the melt and DFT then relaxed. One cell's values scatter about the glass's. The melts were cooled under a load, which was chosen to bring six trial glasses near their measured densities. So fast a quench leaves more disorder than a real glass has, and the composition may really crystallise or unmix. VASP then calculated the cells in r²SCAN+rVV10 at one k-point, without spin. A cell counts as relaxed if no force is over 0.15 eV/Å. A learned potential proposes how the ions follow a strain or a field, and directions in which it slides are pinned. That can leave one cell's modulus a fifth too high. The moduli are Voigt's averages, an upper bound. Neighbours are counted within 0.4 Å of the sum of their covalent radii but not across four-membered rings, and their means are over the atoms. The mean bond length averages each kind of bond's median. The formation energy is from the elements' crystals and molecules, whose runs had their own cutoff and k-meshes, with no correction. The electrons' responses are plain r²SCAN's. The spectrum is of independent electrons on a finer mesh, with the empty bands raised by HSE06's shift. Tauc's line is fitted where α is 100,000 to 400,000 per cm. The index is at 1550 nm, from that spectrum alone. The index leaves out the defects' absorption, below the Tauc gap or under 0.25 eV in r²SCAN. A nearly gapless cell's index can be a fifth from the others'.", "check_against_measurements": {"summary": "Against measurements on chalcogenide films and glasses, this method's mean error, and its root-mean-square error in a change, were: density 3% low and 4% (32 cases, and 1 with no value); Young's modulus 14% low and 20% (32 cases); index 7% high and 11% (18 cases); dielectric constant κ 4% high and 24% (8 cases, and 2 with no value); Tauc gap 22% low and 29% (27 cases). Over amorphous materials of all sorts, they were 1% high and 2% for 50 bond lengths, and 1% high and 13% for 53 coordination numbers. Between like materials the Tauc gap did no better than predicting no change. There were too few cases to judge dielectric constant κ. No formation energy or thermal conductivity was compared.", "properties": {"density": {"bar": "met", "least_change_taken_as_resolved": "10%"}, "Young's modulus": {"bar": "missed, with an error in a change of 20%, against a bar of 13% and 44% for predicting no change", "least_change_taken_as_resolved": "22%"}, "refractive index": {"bar": "missed, with an error in a change of 11%, against a bar of 3.5% and 22% for predicting no change", "least_change_taken_as_resolved": "13%"}, "mean bond length": {"bar": "missed, with an error in a change of 2.7% among films, against a bar of 2% and 22% for predicting no change", "least_change_taken_as_resolved": "4%"}, "mean coordination number": {"bar": "missed, with an error in a change of 13% (15% among films), against a bar of 10% and 69% for predicting no change", "least_change_taken_as_resolved": "17%"}}, "failed": {"Tauc gap, between like materials": "an error in a change of 29%, against a bar of 9% and 24% for predicting no change"}}, "atoms_in_the_cell": {"As": 20, "Ge": 35, "S": 16, "Te": 26}, "density_g_per_cm3": 4.761, "youngs_modulus_gpa": 28.392, "mean_coordination": 2.928, "mean_bond_length_angstrom": 2.509, "formation_energy_ev_per_atom": 0.006, "static_dielectric_constant": 18.539, "refractive_index": 4.003, "tauc_gap_ev": 0.647, "bulk_modulus_gpa": 20.841, "shear_modulus_gpa": 11.152, "electronic_dielectric_constant": 13.274, "hse06_gap_between_levels_at_gamma_ev": 0.755, "failures": [], "structure_from_the_learned_potential": {"cubic_cell_side_angstrom": 14.018, "positions_angstrom": {"As": [[13.202, 4.903, 1.836], [0.7, 1.793, 3.863], [0.716, 6.785, 1.503], [11.527, 4.998, 0.07], [0.914, 6.708, 12.993], [2.749, 0.999, 5.071], [0.933, 2.884, 0.126], [1.939, 3.332, 2.332], [9.969, 1.097, 7.095], [1.011, 13.658, 2.694], [8.074, 10.668, 4.682], [7.259, 6.137, 2.002], [4.804, 1.264, 13.884], [9.057, 11.249, 7.896], [4.809, 5.744, 2.474], [10.711, 12.615, 1.265], [11.797, 0.716, 0.419], [1.484, 13.232, 6.242], [3.492, 13.718, 3.102], [5.744, 11.168, 5.437]], "Ge": [[13.171, 5.077, 12.091], [7.807, 7.015, 10.95], [3.92, 1.891, 2.148], [5.111, 9.48, 3.819], [12.504, 3.835, 6.769], [8.348, 13.443, 0.877], [10.65, 13.537, 3.571], [3.064, 2.673, 12.914], [1.743, 10.984, 5.106], [8.335, 13.123, 4.269], [5.356, 3.515, 3.423], [9.215, 9.024, 10.251], [2.619, 9.2, 6.607], [0.309, 0.49, 0.504], [4.72, 8.204, 12.277], [2.059, 11.463, 9.546], [2.339, 10.483, 13.799], [9.99, 12.563, 11.141], [7.892, 13.53, 11.931], [3.369, 11.381, 11.655], [4.275, 13.798, 11.72], [7.205, 7.349, 7.4], [13.439, 10.537, 4.256], [3.139, 6.256, 11.8], [11.941, 5.433, 3.944], [10.408, 3.019, 5.658], [4.592, 7.081, 4.486], [6.028, 3.831, 5.884], [12.79, 8.315, 1.648], [8.002, 3.715, 9.064], [13.42, 12.147, 11.991], [0.383, 4.164, 9.68], [8.472, 4.523, 5.687], [6.718, 2.99, 13.385], [4.948, 3.431, 9.548]], "S": [[1.212, 13.433, 12.798], [3.87, 8.738, 0.213], [8.49, 1.241, 13.384], [7.717, 10.635, 9.619], [5.373, 6.004, 6.413], [4.149, 4.669, 13.046], [4.742, 2.673, 7.328], [10.355, 12.775, 8.965], [7.044, 13.984, 2.611], [6.797, 7.566, 12.878], [13.769, 4.755, 5.161], [6.168, 6.815, 9.474], [4.962, 9.958, 10.932], [9.831, 2.229, 9.014], [7.074, 12.171, 13.51], [8.951, 5.467, 7.677]], "Te": [[7.494, 0.485, 6.309], [10.736, 7.489, 0.221], [11.958, 12.338, 5.468], [8.908, 4.711, 11.398], [6.328, 0.266, 10.09], [8.461, 6.727, 4.26], [0.343, 9.209, 12.375], [2.788, 1.688, 10.468], [13.756, 12.511, 9.387], [5.141, 9.566, 7.406], [2.878, 5.376, 9.306], [7.189, 9.824, 2.301], [11.951, 8.273, 4.172], [1.524, 8.973, 8.891], [13.034, 6.079, 8.207], [7.633, 3.472, 2.048], [2.123, 7.046, 5.257], [10.548, 10.252, 12.163], [2.844, 10.234, 2.848], [10.493, 9.03, 7.98], [3.473, 12.926, 7.881], [13.978, 2.092, 7.948], [11.815, 0.36, 11.819], [13.454, 10.861, 1.648], [11.065, 2.113, 3.329], [11.962, 6.931, 10.63]]}}, "structure_relaxed_by_dft": {"cubic_cell_side_angstrom": 14.002, "positions_angstrom": {"As": [[13.184, 4.919, 1.794], [0.466, 1.729, 3.846], [0.68, 6.818, 1.549], [11.45, 5.042, 0.061], [0.894, 6.72, 13.024], [2.453, 1.047, 5.206], [0.912, 2.835, 0.157], [1.793, 3.316, 2.428], [9.793, 1.041, 6.969], [0.998, 13.604, 2.704], [8.0, 10.676, 4.605], [7.109, 6.181, 1.936], [4.744, 1.171, 0.116], [9.181, 11.246, 7.859], [4.686, 5.808, 2.538], [10.684, 12.637, 1.116], [11.818, 0.746, 0.342], [1.283, 13.179, 6.365], [3.41, 13.785, 3.301], [5.69, 11.253, 5.388]], "Ge": [[13.138, 5.083, 12.12], [7.899, 6.97, 10.929], [3.845, 1.971, 2.29], [5.001, 9.534, 3.816], [12.493, 3.674, 6.806], [8.323, 13.477, 0.666], [10.599, 13.561, 3.453], [3.062, 2.552, 12.999], [1.677, 10.953, 5.244], [8.283, 13.123, 4.128], [5.289, 3.593, 3.486], [9.289, 9.0, 10.292], [2.625, 9.186, 6.714], [0.355, 0.439, 0.479], [4.798, 8.166, 12.305], [2.084, 11.377, 9.631], [2.524, 10.609, 13.783], [10.059, 12.567, 11.097], [7.922, 13.588, 11.691], [3.568, 11.407, 11.606], [4.587, 13.755, 11.706], [7.355, 7.443, 7.352], [13.344, 10.525, 4.364], [3.178, 6.227, 11.906], [12.011, 5.321, 3.991], [10.405, 2.981, 5.596], [4.585, 7.151, 4.561], [6.051, 3.914, 5.906], [12.7, 8.334, 1.639], [7.971, 3.856, 8.917], [13.417, 12.121, 12.038], [0.486, 3.932, 9.754], [8.496, 4.531, 5.652], [6.46, 2.952, 13.329], [5.035, 3.354, 9.562]], "S": [[1.261, 13.426, 12.707], [3.967, 8.8, 0.249], [8.439, 1.291, 13.206], [7.834, 10.642, 9.573], [5.458, 6.111, 6.456], [4.027, 4.61, 13.276], [4.717, 2.733, 7.289], [10.427, 12.834, 8.907], [6.99, 13.876, 2.413], [6.881, 7.472, 12.87], [13.806, 4.522, 5.168], [6.301, 6.81, 9.41], [5.07, 9.854, 10.895], [9.647, 2.181, 8.878], [7.093, 12.189, 13.261], [9.08, 5.582, 7.565]], "Te": [[7.325, 0.632, 6.028], [10.593, 7.495, 0.266], [11.907, 12.461, 5.432], [9.021, 4.674, 11.267], [6.399, 0.142, 9.736], [8.505, 6.656, 4.1], [0.327, 9.284, 12.637], [2.916, 1.617, 10.496], [13.657, 12.177, 9.395], [5.144, 9.666, 7.399], [2.951, 5.356, 9.425], [7.038, 9.85, 2.22], [11.912, 8.241, 4.224], [1.669, 8.84, 9.048], [13.117, 5.922, 8.222], [7.46, 3.512, 1.921], [2.126, 7.01, 5.369], [10.587, 10.245, 12.23], [2.675, 10.233, 2.893], [10.674, 9.057, 8.067], [3.35, 12.944, 7.911], [13.826, 1.854, 8.017], [11.9, 0.412, 11.725], [13.414, 10.856, 1.756], [10.935, 2.174, 3.185], [12.17, 7.05, 10.579]]}}, "run_times": ["melt and quench on a learned NEP in LAMMPS, and an anneal on PET-MAD-S 1.6, 6 runs (97 to 103 atoms): 1,090 to 1,198 s each on 4 vCPUs (AMD EPYC).", "r²SCAN+rVV10 relaxation in VASP, 6 runs (97 to 103 atoms): 465 to 2,453 s each on 16 vCPUs (AMD EPYC, Intel Xeon).", "r²SCAN response to a field in VASP, 3 runs (97 to 103 atoms): 1,507 to 3,159 s each on 16 vCPUs (AMD EPYC, Intel Xeon).", "r²SCAN+rVV10 force constants in VASP, 3 runs (97 to 103 atoms): 477 to 722 s each on 16 vCPUs (AMD EPYC, Intel Xeon).", "r²SCAN+rVV10 elastic constants in VASP, 6 runs (97 to 103 atoms): 840 to 1,421 s each on 16 vCPUs (AMD EPYC, Intel Xeon).", "HSE06 levels in VASP, 4 runs (97 to 103 atoms): 114 to 366 s each on 16 vCPUs (AMD EPYC, Intel Xeon).", "r²SCAN optical spectrum in VASP, 4 runs (97 to 103 atoms): 500 to 706 s each on 16 vCPUs (AMD EPYC, Intel Xeon).", "r²SCAN response to a field in VASP, with no result: 121 s on 16 vCPUs (AMD EPYC)."]}